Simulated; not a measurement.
{"formula": "CdIn2GeAs4", "space_group": "I-42m", "property": "point defect", "of": {"defect": "Cd on In's site"}, "method": {"name": "DD-RSH-CAM supercell at one k-point, with the atoms held where r²SCAN+rVV10 left them after a search in PBEsol, and corrected for its size", "program": "VASP 6.6.1, with our DFT code for the band gap and the permittivities, and pydefect 0.10.1 for the correction", "known_error": "This sort of defect wasn't checked systematically, but donors' levels deeper than 0.1 eV were 0.4 eV from measured ones on average, and anion vacancies' 0.2 eV."}, "notes": ["Those differ slightly, which adds to the error of any difference between the runs, and can by itself fail a check.", "Only the nearest neighbours are listed, so longer bonds may be left out."], "caution": "Some of these results are doubtful; see the notes after them.", "structure": {"cell": {"a": 6.024, "c": 11.69}, "sites": [["Cd", "2a", 0, 0, 0], ["In", "4d", 0, 0.5, 0.25], ["Ge", "2b", 0, 0, 0.5], ["As", "8i", 0.235, 0.235, 0.3811]], "relaxed_in": "r²SCAN+rVV10", "starting_structure": "a calculated one from the Alexandria database"}, "values": {"host_band_gap_eV": 0.54, "stable_charges": [0, -1], "transition_levels": [{"charges": "0/-1", "above_valence_band_eV": null, "below_conduction_band_eV": null}]}, "ground_state": {"method": "r²SCAN+rVV10", "program": "our DFT code", "energy_above_hull_meV_per_atom": 6, "magnetic_order": "none"}, "notes_on_the_results": {"notes": ["Charges from +1 to −1 were calculated, in a supercell of 48 atoms whose images lie 11.2 Å apart. There, at one mean-value k-point, away from Γ, VASP relaxed six defect structures with PBEsol, and then, with r²SCAN+rVV10, the best at each charge that the defect held. A relaxation stops, often at its first step in the second functional, once it is predicted to gain under 4 meV more in the first or 8 meV in the second, and that gain is counted. One that runs out of steps may have up to 50 meV left. The size correction (after Kumagai and Oba) uses a static permittivity of 15.4 to 15.5 by axis, from our DFT code's perturbation theory with r²SCAN. That functional gives this crystal a direct gap of only 0.16 eV, so the permittivity is a rough one, from a coarse k-mesh that avoids the points of high symmetry.", "VASP then ran DD-RSH-CAM on two of the defect's structures and on the perfect cell, with the atoms held. Those are the states that were stable in r²SCAN or might become so, and the hybrid hasn't tested any other charge. The valence-band top is the perfect cell's highest level, moved by r²SCAN's step from its k-point to the true top, and the gap of 0.5 eV is DD-RSH-CAM's by our DFT code. DD-RSH-CAM's share of exact exchange falls from 100% at short range to 7% at long range, which is the inverse of the crystal's electronic permittivity, and is half way between at 0.4 Å.", "A carrier is widely spread in the hybrid. In so small a cell its exchange with itself and the size correction then make its level too deep, so that isn't settled. In our tests such acceptors came out 0.15 to 0.35 eV deeper than measured.", "As the Fermi level rises through the gap, the defect's charge goes from 0 to −1. (0/−1) isn't settled, and came out 0.06 eV above the valence-band top and 0.49 eV below the conduction-band bottom. No positive state was found to be stable in the gap.", "Counting from the valence-band top, the study from r²SCAN+rVV10's energies, in HSE06's gap of 0.5 eV, has (0/−1) shallow, about 0.021 eV from the valence-band top by a hydrogen-like model.", "At a charge of −1, it has 4 As at 2.62 Å, where In had 4 As at 2.63 Å. At a charge of 0, with one unpaired electron and 45% of the atoms' spin on seven As, it has 4 As at 2.58 to 2.61 Å, where In had 4 As at 2.63 Å.", "At a charge of 0 a carrier has a wide orbital, which in so small a cell gains up to 0.13 eV too much by exchange with itself, so it may be bound that much less.", "The remaining notes are on the crystal's structure and ground state.", "In r²SCAN+rVV10, a gap as narrow as this crystal's is often half the real one, or less."]}, "run_times": {"this_property": ["Our DFT code, r²SCAN DFPT permittivity and Born charges with their ground state (8 atoms, 200 k-points, 9×9×9 k-mesh for the density and further k-points of its own for the field's response): 52 s on 16 vCPUs (AMD EPYC).", "Our DFT code, RPA@r²SCAN dielectric matrix at one q-point with its ground state (8 atoms, 4 k-points, 885 empty bands, 150 eV screening cutoff): 27 s on 16 vCPUs (AMD EPYC).", "Our DFT code, DD-RSH-CAM single point (8 atoms, 75 k-points): 48 s on 16 vCPUs (AMD EPYC).", "Our DFT code, DD-RSH-CAM's screened stand-in single point with band energies (8 atoms, 75 k-points, bands at 3 k-points): 97 s on 16 vCPUs (AMD EPYC).", "Our DFT code, r²SCAN single point, 2 runs (8 atoms): 11 s (75 k-points) and 14 s (200 k-points) on 4 vCPUs (AMD EPYC).", "Our DFT code, r²SCAN single point with band energies, 5 runs (8 atoms, 5×5×5 k-mesh): from 8 s (bands at 4 k-points) to 22 s (bands at 70 k-points) on 4 vCPUs (AMD EPYC), summing to 64 s.", "Our DFT code, HSE06 single point (8 atoms, 75 k-points): 41 s on 16 vCPUs (AMD EPYC).", "Our DFT code, HSE06 single point with band energies (8 atoms, 75 k-points, bands at 3 k-points): 69 s on 16 vCPUs (AMD EPYC).", "Our DFT code, r²SCAN DFPT permittivity and Born charges with their ground state (8 atoms, 75 k-points): 11 min on 4 vCPUs (AMD EPYC).", "Our DFT code, r²SCAN DFPT Γ-point phonons with their ground state (8 atoms, 75 k-points): 10 min on 16 vCPUs (AMD EPYC).", "pydefect, finite-size charge corrections, 6 runs: 2 to 3 s each on 4 vCPUs (AMD EPYC), summing to 14 s.", "Its runs, timed or not, include those on the perfect crystal, and the semilocal search for the defect's structures."]}}